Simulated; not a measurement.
{"formula": "C22H20Ag2F6N4O6S2", "space_group": "P-1", "property": "band gap", "method": {"name": "HSE06, without phonons or spin–orbit coupling, but for the values that name the coupling", "program": "dft", "known_error": "In our tests on crystals other than halides to which it gave 4 to 6 eV, HSE06 missed 14 measured band gaps by 0.4 eV on average, nearly always too narrow, and 28 edges of absorption by as much, either way."}, "notes": ["HSE06's band edges were sought on its k-mesh, at points where the ground state's bands lie at or near their edges, and where its own levels pointed to a narrower gap. So a place that symmetry doesn't fix is usually taken from those bands, and is only rough.", "Coordinates of k are in the reciprocal axes of the conventional cell."], "values": {"band_gap_eV": 4.14, "gap_type": "direct", "valence_top_at": "near k = (−0.16, 0.09, 0.03)", "conduction_bottom_at": "near k = (−0.16, 0.09, 0.03)", "least_direct_gap_eV": 4.14, "band_gap_with_spin_orbit_eV": 4.12}, "structure": {"cell": {"a": 7.692, "b": 8.94, "c": 10.012, "alpha": 76.92, "beta": 84.91, "gamma": 69.18}, "sites": [["Ag", "2i", 0.1168, 0.1476, 0.3836], ["C", "2i", 0.1497, 0.3203, 0.9664], ["C", "2i", 0.1974, 0.5479, 0.8039], ["C", "2i", 0.2154, 0.181, 0.0679], ["C", "2i", 0.2299, 0.5679, 0.3554], ["C", "2i", 0.2691, 0.4053, 0.9078], ["C", "2i", 0.3985, 0.1253, 0.1136], ["C", "2i", 0.4543, 0.3485, 0.95], ["C", "2i", 0.4576, 0.8903, 0.6124], ["C", "2i", 0.4645, 0.9758, 0.2261], ["C", "2i", 0.4826, 0.7911, 0.9477], ["C", "2i", 0.4839, 0.8594, 0.4688], ["O", "2i", 0.0804, 0.8642, 0.4021], ["O", "2i", 0.1131, 0.2523, 0.691], ["O", "2i", 0.1255, 0.8313, 0.1637], ["N", "2i", 0.1295, 0.665, 0.722], ["N", "2i", 0.4277, 0.0154, 0.3654], ["H", "2i", 0.009, 0.3615, 0.9298], ["H", "2i", 0.126, 0.1108, 0.1092], ["H", "2i", 0.3103, 0.9585, 0.6309], ["H", "2i", 0.3378, 0.8375, 0.9175], ["H", "2i", 0.3701, 0.2106, 0.5493], ["H", "2i", 0.3864, 0.0888, 0.7851], ["H", "2i", 0.3898, 0.8939, 0.2213], ["H", "2i", 0.3981, 0.7898, 0.4558], ["H", "2i", 0.4525, 0.5883, 0.0978], ["H", "2i", 0.5028, 0.2263, 0.3142], ["S", "2i", 0.0612, 0.7765, 0.2998], ["F", "2i", 0.1882, 0.4979, 0.4797], ["F", "2i", 0.2267, 0.4753, 0.2668], ["F", "2i", 0.4049, 0.5665, 0.357]], "relaxed_in": "r²SCAN+rVV10", "starting_structure": "a measured one from the Crystallography Open Database"}, "ground_state": {"method": "r²SCAN+rVV10", "program": "dft", "energy_above_hull_meV_per_atom": 322, "band_gap_eV": 3.05, "magnetic_order": "none"}, "notes_on_the_results": {"notes": ["The valence bands are as high at Γ, to within 0.01 eV.", "The gap with spin–orbit coupling is HSE06's, less the 0.02 eV that the coupling takes from the gap in r²SCAN on this structure.", "The remaining notes are on the crystal's structure and ground state.", "Its volume ends 5% smaller than in the measured structure from which it began. The calculation leaves out thermal and zero-point expansion."]}, "run_times": {"this_property": ["HSE06 single point with band energies (62 atoms, 12 k-points, bands at 8 k-points): 32 s on 32 vCPUs (AMD EPYC).", "r²SCAN single point, 2 runs (62 atoms): 11 s (18 k-points) and 28 s (75 k-points) on 16 vCPUs (AMD EPYC).", "r²SCAN single point with band energies, 3 runs (62 atoms, 18 k-points): from 11 s (bands at 15 k-points) to 32 s (bands at 94 k-points) on 16 vCPUs (AMD EPYC), summing to 63 s.", "r²SCAN+SOC single point with band energies (62 atoms, 18 k-points, with a search for the band edges over many further k-points): 46 s on 16 vCPUs (AMD EPYC).", "Together these used 57 vCPU-minutes.", "Of these, the runs added for a study of the band edges with spin–orbit coupling (methods run: r²SCAN, r²SCAN+SOC) used 39 vCPU-minutes.", "A calculation may also rest on runs that weren't added for it."]}}